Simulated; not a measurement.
{"film": "amorphous In₂O₃", "defect": "an oxygen vacancy", "method": "Plane-wave PAW DFT in VASP 6.6.1, with the potentials In_d, Ga_d_GW, Zn, O and H, at 450 eV, in a periodic amorphous cell of about 72 metal atoms, made self-consistent at the one k-point (¼, ¼, ¼). Each run begins with a rough one in PBEsol, which in a charged cell gives a BRMIX warning, as it starts from neutral atoms. Every run is a single point at a structure that r²SCAN relaxed in our DFT code, in a cell that a learned potential had quenched. A defect's structure is a minimum from a search about one site. It needn't be the lowest there, nor its charge the stable one. The cell has one defect for about 100 O, and a uniform background cancels any charge. Its O are matched to the perfect film's by the least movement, which also names any vacant site, and a distance from the defect is from the nearest of that site and its H. The O K edge is the absorption of X-rays by one O's 1s electron, in the dipole approximation, as the mean of three polarisations. The cell is made self-consistent, without spin, with a whole 1s electron or half of one taken from that O and from the cell, in the meta-GGA r²SCAN or LAK. With that density held, the empty levels are found at four special k-points. A line's energy is its level, plus the cost in total energy of the whole hole in the same functional, plus one constant for each method, which puts crystalline ZnO's highest peak at 537.6 eV, the median of seven published spectra, which span 1.1 eV. Lines are Gaussians, 1 eV wide at half height, and there are no vibrations or excitations of a second electron. Everything is for 528 to 548 eV. The edge is where the cross-section first reaches 0.25 Mb, the mean energy is weighted by it, and a peak is a maximum that stands out by 3% of the highest. An initial-state shift is the depth of r²SCAN's 1s level with no hole, less the mean in the perfect cell. For that, the levels of the half of the atoms that lie furthest from the defect are aligned with the perfect cell's. The O is the hydroxyl's, or at a vacancy the one within 4 Å whose level the vacancy changes most, up or down. It's compared with the O at the same site of the perfect film. A film's spectrum would be the mean over all its O. The initial-state shifts aren't corrected for the charged defect's periodic images or background. In, Ga and Zn count as bonded to O within 2.65, 2.35 and 2.5 Å, and to H within 2.45, 2.2 and 2.25, and H to O within 1.3.", "film's_making": "The film is modelled by 7 cubic, periodic and stoichiometric cells of 180 atoms, with no surface and no hydrogen of their own. A learned potential cooled each from a melt, at 30 K/ps from 1,900 to 700 K, at no pressure. Most compositions were cooled more slowly, but those like this one then tend to crystallise. 5 more of this film's cells were dropped for beginning to crystallise. r²SCAN relaxed the cells to zero pressure, though a cube keeps a shear stress of about 1 GPa, and aged them: it put a vacancy (neutral, and +2) or a proton at each O, or a hydride beside each metal atom, relaxed, undid that and relaxed again, and kept any form that was over 0.04 eV lower with no O–O or metal–metal bond. A wider search can still find lower ones. A sputtered or ALD film isn't made so, and its structure may differ.", "known_errors": "At three sites in r²SCAN with a whole hole, a 3×3×3 mesh in place of the four k-points changed the cross-section by 1% on average, and moved the edge and peaks by at most 0.1 eV, though a faint peak can come or go. No larger cell was tried, and no second code has repeated a spectrum.", "lab_check": "Six measured peaks of crystalline β-Ga₂O₃, In₂O₃ and Mg(OH)₂ were compared with our nearest ones. On the scale that we had fixed beforehand, from the highest peaks of ZnO and MgO, r²SCAN's with a whole hole were 1.0 eV off on average, or 30% of the peaks' spacing, which misses our bar of 15%. That matched different peaks of MgO, so after seeing the spectra we set the scale here on ZnO alone. On it the miss is 0.5 eV (15%) with a whole hole in either functional, which is no fresh test. Half a hole does as well on the oxides, but gives no separate first peak in the hydroxide. The heights weren't checked, and we found no measured spectrum of a film like these or of a defect.", "series": "O K edges: oxygen vacancies in amorphous In₂O₃", "cell": {"name": "cell 2, site 161", "atoms_with_no_defect": "In72 O108", "side_Å": 13.55, "film's_density_g/cm³": 6.77}, "charge": "+2", "metals_about_the_vacant_site_in_the_perfect_film": "In4", "atoms_within_4_Å_of_the_defect_or_described_below,_by_their_numbers_in_this_cell,_xyz_in_Å": "the vacant site: 0.00 0.00 0.00; O 135: -0.76 0.77 1.41; In 62: -1.88 -0.79 0.50; In 10: 1.26 0.69 1.65; O 162: 1.74 -1.38 1.57; O 73: -0.20 -2.32 -1.51; O 81: -0.76 -2.27 1.50; In 67: 0.85 -2.73 0.20; In 43: 0.81 1.28 -2.55; O 83: 2.00 -0.32 -2.27; O 106: -3.04 0.27 -0.92; O 171: 2.61 1.77 0.59; O 138: 0.77 3.14 -1.51; O 124: -1.11 1.08 -3.33; In 47: -1.50 2.60 2.45; O 97: -3.05 -2.47 -0.41", "O": "atom 73", "is": "the most changed O within 4 Å", "neighbours_(and_how_many_O_each_metal_has)": "In at 2.05 Å (5 O), In at 2.09 Å (5 O), In at 2.17 Å (5 O)", "from_the_defect_Å": 2.78, "in_the_perfect_film": "In at 2.04 Å (5 O), In at 2.05 Å (5 O), In at 2.14 Å (5 O)", "moved_from_there_Å": 0.27, "initial-state_shift_in_r²SCAN_eV": 0.62, "of_which_the_change_from_the_perfect_film_eV": 0.54, "absorption_in_the_perfect_film": {"cross-section_in_Mb_at_every_0.5_eV_from_528_eV": {"r²SCAN, whole hole": "0.00 0.00 0.00 0.00 0.02 0.07 0.16 0.31 0.57 0.89 1.05 0.93 0.71 0.56 0.52 0.57 0.72 0.78 0.75 0.67 0.57 0.52 0.52 0.55 0.54 0.49 0.43 0.40 0.41 0.38 0.35 0.36 0.36 0.33 0.31 0.29 0.29 0.31 0.34 0.37 0.38", "r²SCAN, half a hole": "0.00 0.00 0.00 0.01 0.05 0.10 0.19 0.33 0.56 0.85 1.07 1.02 0.83 0.67 0.57 0.68 0.88 0.96 0.90 0.81 0.72 0.65 0.66 0.70 0.69 0.61 0.54 0.53 0.50 0.43 0.42 0.43 0.41 0.38 0.34 0.32 0.34 0.37 0.39 0.41 0.39", "LAK, whole hole": "0.00 0.00 0.00 0.01 0.03 0.08 0.17 0.33 0.58 0.88 1.01 0.87 0.68 0.56 0.54 0.59 0.72 0.77 0.73 0.63 0.53 0.48 0.49 0.54 0.53 0.47 0.40 0.38 0.39 0.38 0.36 0.36 0.35 0.33 0.31 0.28 0.28 0.31 0.34 0.36 0.36"}, "peaks_in_eV_(and_Mb)": {"r²SCAN, whole hole": "533.0 (1.05), 536.5 (0.78), 539.7 (0.55)", "r²SCAN, half a hole": "533.1 (1.09), 536.5 (0.96), 539.7 (0.71)", "LAK, whole hole": "532.9 (1.01), 536.4 (0.77), 539.7 (0.54)"}, "edge_eV": {"r²SCAN, whole hole": 531.33, "r²SCAN, half a hole": 531.24, "LAK, whole hole": 531.29}, "mean_energy_eV": {"r²SCAN, whole hole": 538.16, "r²SCAN, half a hole": 538.27, "LAK, whole hole": 538.14}}, "absorption_with_the_defect": {"cross-section_in_Mb_at_every_0.5_eV_from_528_eV": {"r²SCAN, whole hole": "0.00 0.00 0.00 0.00 0.02 0.08 0.18 0.36 0.69 1.05 1.20 1.09 0.85 0.61 0.49 0.43 0.41 0.51 0.67 0.77 0.66 0.49 0.41 0.41 0.44 0.42 0.39 0.39 0.41 0.43 0.39 0.36 0.37 0.38 0.37 0.36 0.38 0.41 0.44 0.45 0.46", "r²SCAN, half a hole": "0.00 0.00 0.00 0.01 0.04 0.11 0.22 0.40 0.68 1.03 1.31 1.27 1.02 0.80 0.63 0.53 0.56 0.67 0.84 0.90 0.76 0.60 0.54 0.57 0.56 0.50 0.46 0.47 0.50 0.47 0.43 0.43 0.43 0.42 0.40 0.40 0.44 0.47 0.48 0.49 0.50", "LAK, whole hole": "0.00 0.00 0.00 0.00 0.03 0.09 0.19 0.40 0.74 1.07 1.15 1.01 0.79 0.58 0.48 0.42 0.40 0.49 0.66 0.76 0.63 0.46 0.39 0.40 0.44 0.42 0.38 0.37 0.40 0.42 0.39 0.36 0.36 0.38 0.38 0.37 0.37 0.39 0.42 0.43 0.44"}, "peaks_in_eV_(and_Mb)": {"r²SCAN, whole hole": "533.0 (1.20), 537.5 (0.77), 540.1 (0.44), 542.4 (0.43)", "r²SCAN, half a hole": "533.2 (1.33), 537.4 (0.90)", "LAK, whole hole": "532.8 (1.16), 537.5 (0.76), 540.1 (0.44), 542.5 (0.42)"}, "edge_eV": {"r²SCAN, whole hole": 531.24, "r²SCAN, half a hole": 531.09, "LAK, whole hole": 531.18}, "mean_energy_eV": {"r²SCAN, whole hole": 538.25, "r²SCAN, half a hole": 538.24, "LAK, whole hole": 538.21}}, "change_from_the_perfect_film_eV": {"edge": {"r²SCAN, whole hole": -0.09, "r²SCAN, half a hole": -0.15, "LAK, whole hole": -0.11}, "mean energy": {"r²SCAN, whole hole": 0.09, "r²SCAN, half a hole": -0.03, "LAK, whole hole": 0.07}}, "run_times": ["r²SCAN ground state, with core levels and field gradients, in VASP, 2 runs (179 to 180 atoms): 585 to 587 s each on 16 vCPUs (AMD EPYC, Intel Xeon).", "r²SCAN single point with a core hole, and its absorption at that density, in VASP, 2 runs (179 to 180 atoms): 1,517 to 1,695 s each on 16 vCPUs (AMD EPYC).", "r²SCAN single point with half a core hole, and its absorption at that density, in VASP, 2 runs (179 to 180 atoms): 2,023 to 3,129 s each on 16 vCPUs (AMD EPYC, Intel Xeon).", "LAK single point with a core hole, and its absorption at that density, in VASP, 2 runs (179 to 180 atoms): 2,458 to 2,545 s each on 16 vCPUs (AMD EPYC).", "LAK ground state, with core levels and field gradients, in VASP, 2 runs (179 to 180 atoms): 774 to 811 s each on 16 vCPUs (AMD EPYC, Intel Xeon)."]}